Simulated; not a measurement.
{"formula": "FeNiAl2", "space_group": "P4/mmm", "property": "magnetic ordering temperature, exchange couplings and magnons", "method": {"name": "r²SCAN linear response, with a classical Monte Carlo", "program": "The DFT code and UppASD 6.0.2"}, "notes": ["The spins are turned slightly, with all the electrons free to relax, and the energy is mapped on E = −Σ J e·e over pairs of unit vectors, so a positive J favours parallel spins.", "The model leaves out anisotropy, which can hold a collinear order against a small gain.", "The Curie–Weiss temperature is much rougher than an ordering temperature, and can have the wrong sign where couplings compete.", "A coupling's neighbours are the number of such pairs that an atom of its first site has, on average.", "The remaining notes are on the crystal's structure and ground state.", "r²SCAN puts the magnetic metals Cr, Fe and Co too low in energy beside many of their compounds, so one that has been made can seem unstable, most of all where that element is among its competing phases.", "r²SCAN can give a metal moments that are too large, or that the real one lacks, and can choose the wrong order."], "caution": "Some of these results are doubtful; see the notes after them.", "structure": {"cell": {"a": 2.873, "c": 5.7}, "sites": [["Fe", "1a", 0, 0, 0], ["Ni", "1b", 0, 0, 0.5], ["Al", "2h", 0.5, 0.5, 0.2418]], "relaxed_in": "r²SCAN", "starting_structure": "a calculated one from the Open Quantum Materials Database"}, "values": {"neel_temperature_K": null, "mean_field_temperature_K": null, "curie_weiss_temperature_K": 916, "model_keeps_the_order": false, "magnon_bandwidth_meV": null, "mean_spins_with_what_they_induce_μB": {"Fe": 1.13}, "chief_couplings": [{"pair": "Fe–Fe", "distance_Å": 2.87, "neighbours": 4, "spins": "opposed", "J_meV": -1.0}, {"pair": "Fe–Fe", "distance_Å": 4.06, "neighbours": 4, "spins": "parallel", "J_meV": 19.6}, {"pair": "Fe–Fe", "distance_Å": 5.75, "neighbours": 4, "spins": "parallel", "J_meV": 11.2}, {"pair": "Fe–Fe", "distance_Å": 6.38, "neighbours": 8, "spins": "opposed", "J_meV": -1.1}, {"pair": "Fe–Fe", "distance_Å": 6.42, "neighbours": 8, "spins": "opposed", "J_meV": 9.5}, {"pair": "Fe–Fe", "distance_Å": 7.0, "neighbours": 8, "spins": "parallel", "J_meV": 1.6}, {"pair": "Fe–Fe", "distance_Å": 8.13, "neighbours": 4, "spins": "parallel", "J_meV": 2.7}]}, "ground_state": {"method": "r²SCAN", "program": "dft", "energy_above_hull_meV_per_atom": 51, "magnetic_order": "antiferromagnetic", "kind_of_order_is_decided_in_this_method": false}, "notes_on_the_results": {"notes": ["In this calculation it is a metal.", "All of one atom's couplings add up to: Fe +92.3 meV. In such a sum each counts as positive where it favours this order. The model fades them out between 12 and 24 Å, and each sum is of the faded ones, though the chief couplings are given whole. In the model, parallel spins lie 72 meV per spin below this order, with the structure held.", "Cooled in UppASD, the model ends in a spiral or canted state, 76 meV per spin below this order. That gain is 62.1% of the cooled state's energy. In that state the Fe–Fe pairs at 6.42 Å that are opposed in this order have a mean cosine of +1.00, and the Fe–Fe pairs at 7.00 Å that are parallel in this order have a mean cosine of −0.71.", "In a classical Monte Carlo (UppASD) the cooled state orders at 756 K, against 943 K in mean field. Since that state isn't the collinear order that was calculated, neither of its temperatures is given as a value. Couplings from small turns may not hold so far from the calculated order, so they suggest only that turning some spins would lower it. In one direction its order has next to no stiffness, since its layers or chains are hardly coupled or since couplings cancel, and a lone layer or chain of such spins never quite orders. So the Monte Carlo's figure is only an estimate: the temperature at which the order spreads across the finite sample that was simulated, or across one of its layers. Whether and where the real crystal orders would depend on its anisotropy and on quantum fluctuations, which are left out.", "The response is on a k-mesh of 864 points, with a smearing of 0.1 eV.", "A metal's distant couplings converge slowly. In our test on 142 metals of up to 16 atoms, by the force theorem, a k-mesh 1.5 times as fine, with the couplings faded out by 36 Å, changed the mean-field temperature by a median 1%. It changed those stiffnesses and magnon speeds that we would give as values by a median 3%, and one in ten by over 14%, and it reversed the order's stability against small turns in 9 of the metals.", "The remaining notes are on the crystal's structure and ground state.", "Another structure of this formula, one from OQMD in space group P4/mmm too but with its atoms arranged differently, lies 38 meV per atom below the crystal.", "The magnetic order is undecided, since the lowest states are too close to rank with confidence."]}, "run_times": {"this_property": ["r²SCAN single point (8 atoms, 150 k-points, spin-polarised, light settings): 7 s on 4 vCPUs (Intel Xeon).", "r²SCAN single point with exchange couplings (8 atoms, 864 k-points, spin-polarised): 12 min on 4 vCPUs (Intel Xeon).", "UppASD, classical Heisenberg Monte Carlo temperature scan with the model's ground state (2 spins and 1,260 couplings per cell, supercells of some thousands of spins): 16 min on 4 vCPUs (AMD EPYC).", "Together these used 1.9 vCPU-hours."]}}